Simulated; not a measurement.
{"material": "Hg₀.₁₈₇₅Zn₀.₈₁₂₅S₀.₈₁₂₅Te₀.₁₈₇₅/Ge on Ge(110)", "family": "junctions between semiconductors of different families", "design": {"substrate": "Ge", "face": "110", "first": "Hg0.1875Zn0.8125S0.8125Te0.1875", "second": "Ge"}, "junction": "Hg₀.₁₈₇₅Zn₀.₈₁₂₅S₀.₈₁₂₅Te₀.₁₈₇₅/Ge on Ge(110)", "substrate": "Ge", "face": "110", "method": "VASP. Each layer is strained to the substrate's lattice and relaxed in r²SCAN+rVV10. Its band edges are HSE06's, plus the shift that spin–orbit coupling gives the valence edge in r²SCAN. A superlattice of the two, relaxed in r²SCAN, lines them up. An alloy's conduction edge is the centre of its lowest unfolded valley. Its valence edge comes from the centre of its cell's three top levels, split again by the standard three-band formula, with its parents' calculated splitting under this strain and the cell's own strength of spin–orbit coupling.", "check_against_measurements": {"summary": "Against 14 measured junctions between families, the barrier for holes missed by 0.38 eV on average and by up to 0.75. Ten have germanium or its tin alloy as one side, six of them from one laboratory, and all ten steps came out too large in size. Only two join a III–V to a II–VI, and both came out about 0.2 eV too small. The other two, with silicon and copper chloride, came out 0.6 eV too small, and silicon-rich layers were left out of these rules after that was seen. Ten were measured on (001), where the offset depends on the interface's make-up, and all were calculated on (110). Barriers for electrons missed by 0.34 on average, their changes were no better than predicting none, and the gaps weren't scored.", "properties": {"barrier for holes": {"bar": "missed, with values 0.38 eV off on average against a bar of 0.34, though its error in a change is 0.17 where predicting no change has 0.49", "least_change_taken_as_resolved": "0.65 eV"}}, "failed": {"barrier for electrons": "an error in a change of 0.34 eV, against a bar of 0.17 and 0.33 for predicting no change"}}, "limits": "The atoms are at rest and the interfaces abrupt. Each layer is taken as coherent and uniform, whether or not it could be grown so. This method's gaps are mostly too small, by up to about 0.3 eV in cubic III–V compounds, 0.5 in cubic II–VI ones and 0.9 in ZnO, so it can close a narrow gap that is really open. Real interfaces between families mix and dope each other, which is left out. Against the centre of the top levels in cells of 256 atoms, in r²SCAN without spin–orbit coupling, an alloy's valence edge was mostly within 0.04 eV, but up to 0.12 too low in alloys of very unlike anions, whose highest, partly localised level lay up to 0.18 above it. The small cell also mixes the valleys, so the conduction edge can lie 0.3 eV above the cell's lowest level, and is then uncertain by about 0.1.", "definition": "A barrier is the step in energy that a carrier meets in passing from the first layer into the second, as the mean of the superlattice's two interfaces. For electrons it is the second layer's conduction edge less the first's, and for holes the first layer's valence edge less the second's.", "barriers_eV": {"HSE06": {"electrons": 0.161, "holes": -1.309}, "HSE06 with spin–orbit coupling": {"electrons": 0.161, "holes": -1.318}}, "alignment_as_calculated": "of type II, with electrons in the first layer and holes in the second, whose edges lie 0.56 eV apart (within the method's error of touching), though its smaller barrier is near enough to zero for the method's error to change the type", "first_layer": {"material": "Hg0.1875Zn0.8125S0.8125Te0.1875", "cell": "one special quasirandom structure of 32 atoms", "unstrained_a_by_Vegards_law_A": 5.603, "mean_strain_in_plane_percent": 0.84, "strain_along_growth_axis_percent": -0.58, "mean_tensile_stress_in_plane_GPa": 1.4, "mean_bond_lengths_A": {"Hg–S": 2.564, "Hg–Te": 2.726, "Zn–S": 2.364, "Zn–Te": 2.591}, "band_gap_eV": {"HSE06": 1.96, "HSE06 with spin–orbit coupling": 1.873}, "HSE06_valleys_above_conduction_edge_eV": {"Γ": [0.0], "L": [1.4, 1.37, 1.38, 1.37], "X": [1.67, 1.69, 1.65], "Δ": [1.77, 1.8, 1.73]}, "splitting_of_top_two_valence_bands_from_its_parents_under_this_strain_eV": 0.054, "small_cells_own_highest_level_above_the_valence_edge_eV": 0.119, "structure_before_relaxing": {"cell_A": [[7.99, 0.0, 0.0], [0.0, 11.3, 0.0], [0.0, 0.0, 7.884]], "symbols": ["Hg", "S", "Zn", "Te", "Zn", "Te", "Zn", "S", "Zn", "S", "Zn", "S", "Zn", "Te", "Zn", "S", "Hg", "S", "Zn", "S", "Zn", "S", "Zn", "S", "Hg", "S", "Zn", "S", "Zn", "S", "Zn", "S"], "positions_A": [[0.0, 0.0, 0.986], [0.0, 1.412, 2.957], [1.998, 2.825, 2.957], [1.998, 4.238, 0.986], [0.0, 0.0, 4.928], [0.0, 1.412, 6.899], [1.998, 2.825, 6.899], [1.998, 4.238, 4.928], [0.0, 5.65, 0.986], [0.0, 7.062, 2.957], [1.998, 8.475, 2.957], [1.998, 9.888, 0.986], [0.0, 5.65, 4.928], [0.0, 7.062, 6.899], [1.998, 8.475, 6.899], [1.998, 9.888, 4.928], [3.995, 0.0, 0.986], [3.995, 1.412, 2.957], [5.993, 2.825, 2.957], [5.993, 4.238, 0.986], [3.995, 0.0, 4.928], [3.995, 1.412, 6.899], [5.993, 2.825, 6.899], [5.993, 4.238, 4.928], [3.995, 5.65, 0.986], [3.995, 7.062, 2.957], [5.993, 8.475, 2.957], [5.993, 9.888, 0.986], [3.995, 5.65, 4.928], [3.995, 7.062, 6.899], [5.993, 8.475, 6.899], [5.993, 9.888, 4.928]]}, "structure_after_relaxing": {"cell_A": [[7.99, 0.0, 0.0], [0.0, 11.3, 0.0], [0.0, 0.0, 7.878]], "symbols": ["Hg", "S", "Zn", "Te", "Zn", "Te", "Zn", "S", "Zn", "S", "Zn", "S", "Zn", "Te", "Zn", "S", "Hg", "S", "Zn", "S", "Zn", "S", "Zn", "S", "Hg", "S", "Zn", "S", "Zn", "S", "Zn", "S"], "positions_A": [[0.017, -0.149, 1.095], [-0.013, 1.458, 3.111], [2.019, 2.675, 3.163], [1.926, 4.125, 1.025], [-0.02, -0.179, 4.781], [-0.027, 1.449, 6.767], [2.147, 2.848, 6.665], [2.049, 4.309, 4.86], [-0.176, 5.644, 1.158], [-0.031, 7.08, 3.01], [1.999, 8.405, 3.022], [2.082, 9.653, 1.032], [-0.01, 5.534, 4.798], [-0.011, 7.077, 6.876], [2.128, 8.569, 6.824], [2.034, 9.92, 4.868], [3.991, 0.082, 0.996], [4.041, 1.489, 3.115], [6.008, 2.82, 3.025], [6.022, 4.143, 1.056], [4.025, -0.021, 4.89], [4.039, 1.49, 6.735], [5.87, 2.994, 6.871], [5.949, 4.294, 4.888], [4.044, 5.842, 0.973], [4.006, 7.182, 3.129], [5.977, 8.425, 3.021], [5.921, 9.667, 1.027], [4.013, 5.669, 4.89], [4.022, 7.198, 6.703], [5.886, 8.597, 6.812], [5.957, 9.911, 4.859]]}}, "second_layer": {"material": "Ge", "cell": "four atoms", "unstrained_a_by_Vegards_law_A": 5.65, "mean_strain_in_plane_percent": 0.0, "strain_along_growth_axis_percent": -0.0, "mean_tensile_stress_in_plane_GPa": -0.1, "mean_bond_lengths_A": {"Ge–Ge": 2.447}, "band_gap_eV": {"HSE06": 0.812, "HSE06 with spin–orbit coupling": 0.716}, "HSE06_valleys_above_conduction_edge_eV": {"L": [-0.0, -0.0, 0.0, 0.0], "Γ": [0.09], "Δ": [0.24, 0.24, 0.24], "X": [0.44, 0.44, 0.44]}, "r2SCAN_splitting_of_top_two_valence_bands_eV": 0.0, "structure_before_relaxing": {"cell_A": [[3.995, 0.0, 0.0], [0.0, 5.65, 0.0], [0.0, 0.0, 3.995]], "symbols": ["Ge", "Ge", "Ge", "Ge"], "positions_A": [[0.0, 0.0, 0.999], [0.0, 1.412, 2.996], [1.998, 2.825, 2.996], [1.998, 4.238, 0.999]]}, "structure_after_relaxing": {"cell_A": [[3.995, 0.0, 0.0], [0.0, 5.65, 0.0], [0.0, 0.0, 3.995]], "symbols": ["Ge", "Ge", "Ge", "Ge"], "positions_A": [[0.0, 0.0, 0.999], [0.0, 1.412, 2.996], [1.998, 2.825, 2.996], [1.998, 4.238, 0.999]]}}, "superlattice_before_relaxing": {"cell_A": [[7.99, 0.0, 0.0], [0.0, 11.3, 0.0], [0.0, 0.0, 31.736]], "symbols": ["Hg", "S", "Zn", "Te", "Zn", "Te", "Zn", "S", "Zn", "S", "Zn", "S", "Zn", "Te", "Zn", "S", "Hg", "S", "Zn", "S", "Zn", "S", "Zn", "S", "Hg", "S", "Zn", "S", "Zn", "S", "Zn", "S", "Hg", "S", "Zn", "Te", "Zn", "Te", "Zn", "S", "Zn", "S", "Zn", "S", "Zn", "Te", "Zn", "S", "Hg", "S", "Zn", "S", "Zn", "S", "Zn", "S", "Hg", "S", "Zn", "S", "Zn", "S", "Zn", "S", "Ge", "Ge", "Ge", "Ge", "Ge", "Ge", "Ge", "Ge", "Ge", "Ge", "Ge", "Ge", "Ge", "Ge", "Ge", "Ge", "Ge", "Ge", "Ge", "Ge", "Ge", "Ge", "Ge", "Ge", "Ge", "Ge", "Ge", "Ge", "Ge", "Ge", "Ge", "Ge", "Ge", "Ge", "Ge", "Ge", "Ge", "Ge", "Ge", "Ge", "Ge", "Ge", "Ge", "Ge", "Ge", "Ge", "Ge", "Ge", "Ge", "Ge", "Ge", "Ge", "Ge", "Ge", "Ge", "Ge", "Ge", "Ge", "Ge", "Ge", "Ge", "Ge", "Ge", "Ge"], "positions_A": [[0.017, 11.151, 1.095], [7.977, 1.458, 3.111], [2.019, 2.675, 3.163], [1.926, 4.125, 1.025], [7.97, 11.121, 4.781], [7.964, 1.449, 6.767], [2.147, 2.848, 6.665], [2.049, 4.309, 4.86], [7.814, 5.644, 1.158], [7.96, 7.08, 3.01], [1.999, 8.405, 3.022], [2.082, 9.653, 1.032], [7.98, 5.534, 4.798], [7.98, 7.077, 6.876], [2.128, 8.569, 6.824], [2.034, 9.92, 4.868], [3.991, 0.082, 0.996], [4.041, 1.489, 3.115], [6.008, 2.82, 3.025], [6.022, 4.143, 1.056], [4.025, 11.279, 4.89], [4.039, 1.49, 6.735], [5.87, 2.994, 6.871], [5.949, 4.294, 4.888], [4.044, 5.842, 0.973], [4.006, 7.182, 3.129], [5.977, 8.425, 3.021], [5.921, 9.667, 1.027], [4.013, 5.669, 4.89], [4.022, 7.198, 6.703], [5.886, 8.597, 6.812], [5.957, 9.911, 4.859], [0.017, 11.151, 8.973], [7.977, 1.458, 10.989], [2.019, 2.675, 11.041], [1.926, 4.125, 8.903], [7.97, 11.121, 12.659], [7.964, 1.449, 14.645], [2.147, 2.848, 14.542], [2.049, 4.309, 12.738], [7.814, 5.644, 9.036], [7.96, 7.08, 10.887], [1.999, 8.405, 10.899], [2.082, 9.653, 8.91], [7.98, 5.534, 12.676], [7.98, 7.077, 14.754], [2.128, 8.569, 14.701], [2.034, 9.92, 12.745], [3.991, 0.082, 8.874], [4.041, 1.489, 10.993], [6.008, 2.82, 10.903], [6.022, 4.143, 8.934], [4.025, 11.279, 12.767], [4.039, 1.49, 14.613], [5.87, 2.994, 14.748], [5.949, 4.294, 12.766], [4.044, 5.842, 8.851], [4.006, 7.182, 11.007], [5.977, 8.425, 10.899], [5.921, 9.667, 8.904], [4.013, 5.669, 12.768], [4.022, 7.198, 14.581], [5.886, 8.597, 14.69], [5.957, 9.911, 12.736], [7.99, 0.0, 16.754], [7.99, 1.412, 18.752], [1.998, 2.825, 18.752], [1.998, 4.238, 16.754], [7.99, 0.0, 20.749], [7.99, 1.412, 22.747], [1.998, 2.825, 22.747], [1.998, 4.238, 20.749], [7.99, 0.0, 24.745], [7.99, 1.412, 26.742], [1.998, 2.825, 26.742], [1.998, 4.238, 24.745], [7.99, 0.0, 28.74], [7.99, 1.412, 30.737], [1.998, 2.825, 30.737], [1.998, 4.238, 28.74], [7.99, 5.65, 16.754], [7.99, 7.062, 18.752], [1.998, 8.475, 18.752], [1.998, 9.888, 16.754], [7.99, 5.65, 20.749], [7.99, 7.062, 22.747], [1.998, 8.475, 22.747], [1.998, 9.888, 20.749], [7.99, 5.65, 24.745], [7.99, 7.062, 26.742], [1.998, 8.475, 26.742], [1.998, 9.888, 24.745], [7.99, 5.65, 28.74], [7.99, 7.062, 30.737], [1.998, 8.475, 30.737], [1.998, 9.888, 28.74], [3.995, 0.0, 16.754], [3.995, 1.412, 18.752], [5.993, 2.825, 18.752], [5.993, 4.238, 16.754], [3.995, 0.0, 20.749], [3.995, 1.412, 22.747], [5.993, 2.825, 22.747], [5.993, 4.238, 20.749], [3.995, 0.0, 24.745], [3.995, 1.412, 26.742], [5.993, 2.825, 26.742], [5.993, 4.238, 24.745], [3.995, 0.0, 28.74], [3.995, 1.412, 30.737], [5.993, 2.825, 30.737], [5.993, 4.238, 28.74], [3.995, 5.65, 16.754], [3.995, 7.062, 18.752], [5.993, 8.475, 18.752], [5.993, 9.888, 16.754], [3.995, 5.65, 20.749], [3.995, 7.062, 22.747], [5.993, 8.475, 22.747], [5.993, 9.888, 20.749], [3.995, 5.65, 24.745], [3.995, 7.062, 26.742], [5.993, 8.475, 26.742], [5.993, 9.888, 24.745], [3.995, 5.65, 28.74], [3.995, 7.062, 30.737], [5.993, 8.475, 30.737], [5.993, 9.888, 28.74]]}, "superlattice_after_relaxing": {"cell_A": [[7.99, 0.0, 0.0], [0.0, 11.3, 0.0], [0.0, 0.0, 31.736]], "symbols": ["Hg", "S", "Zn", "Te", "Zn", "Te", "Zn", "S", "Zn", "S", "Zn", "S", "Zn", "Te", "Zn", "S", "Hg", "S", "Zn", "S", "Zn", "S", "Zn", "S", "Hg", "S", "Zn", "S", "Zn", "S", "Zn", "S", "Hg", "S", "Zn", "Te", "Zn", "Te", "Zn", "S", "Zn", "S", "Zn", "S", "Zn", "Te", "Zn", "S", "Hg", "S", "Zn", "S", "Zn", "S", "Zn", "S", "Hg", "S", "Zn", "S", "Zn", "S", "Zn", "S", "Ge", "Ge", "Ge", "Ge", "Ge", "Ge", "Ge", "Ge", "Ge", "Ge", "Ge", "Ge", "Ge", "Ge", "Ge", "Ge", "Ge", "Ge", "Ge", "Ge", "Ge", "Ge", "Ge", "Ge", "Ge", "Ge", "Ge", "Ge", "Ge", "Ge", "Ge", "Ge", "Ge", "Ge", "Ge", "Ge", "Ge", "Ge", "Ge", "Ge", "Ge", "Ge", "Ge", "Ge", "Ge", "Ge", "Ge", "Ge", "Ge", "Ge", "Ge", "Ge", "Ge", "Ge", "Ge", "Ge", "Ge", "Ge", "Ge", "Ge", "Ge", "Ge", "Ge", "Ge"], "positions_A": [[0.013, 11.302, 0.805], [7.973, 1.233, 3.135], [2.004, 2.423, 3.223], [1.925, 4.059, 1.162], [7.965, 10.904, 4.793], [7.961, 1.245, 6.784], [2.144, 2.652, 6.696], [2.041, 4.107, 4.88], [7.805, 5.637, 1.052], [7.943, 6.878, 3.049], [1.979, 8.178, 3.063], [1.991, 9.544, 1.123], [7.967, 5.32, 4.82], [7.974, 6.88, 6.889], [2.13, 8.361, 6.832], [2.029, 9.713, 4.889], [3.972, 0.005, 0.847], [4.025, 1.264, 3.164], [6.005, 2.552, 3.091], [6.075, 3.976, 1.123], [4.015, 11.08, 4.931], [4.029, 1.287, 6.785], [5.862, 2.784, 6.874], [5.937, 4.089, 4.9], [4.124, 5.796, 0.854], [3.989, 6.965, 3.173], [5.964, 8.204, 3.054], [5.987, 9.565, 1.096], [4.005, 5.474, 4.933], [4.022, 6.988, 6.76], [5.88, 8.401, 6.829], [5.946, 9.708, 4.878], [0.017, 10.983, 9.014], [7.973, 1.278, 11.046], [2.018, 2.493, 11.082], [1.916, 3.931, 8.936], [7.978, 10.947, 12.724], [8.004, 1.365, 14.689], [2.186, 2.871, 14.768], [2.061, 4.115, 12.774], [7.8, 5.449, 9.04], [7.958, 6.888, 10.894], [1.994, 8.212, 10.873], [2.074, 9.464, 8.903], [8.002, 5.321, 12.665], [8.004, 7.016, 14.657], [2.177, 8.535, 14.712], [2.037, 9.747, 12.681], [3.982, -0.109, 8.933], [4.041, 1.312, 11.048], [6.007, 2.634, 10.877], [6.012, 3.95, 8.923], [4.014, 11.094, 12.809], [4.008, 1.303, 14.714], [5.837, 2.874, 14.718], [5.959, 4.115, 12.706], [4.029, 5.651, 8.925], [4.007, 7.009, 11.082], [5.984, 8.249, 10.892], [5.922, 9.485, 8.912], [4.015, 5.474, 12.821], [4.003, 6.967, 14.728], [5.834, 8.519, 14.735], [5.957, 9.738, 12.716], [7.999, -0.018, 16.899], [7.997, 1.605, 18.733], [2.011, 3.025, 18.742], [2.057, 4.314, 16.676], [7.994, 0.199, 20.73], [7.992, 1.605, 22.718], [2.0, 3.013, 22.733], [1.99, 4.423, 20.741], [7.99, 0.185, 24.694], [7.994, 1.615, 26.662], [2.002, 3.022, 26.719], [2.004, 4.431, 24.724], [7.984, 0.192, 28.62], [7.977, 1.553, 30.604], [1.99, 2.906, 30.574], [1.986, 4.466, 28.699], [7.998, 5.632, 16.881], [7.996, 7.252, 18.728], [2.011, 8.674, 18.731], [2.053, 9.961, 16.652], [7.994, 5.851, 20.738], [7.991, 7.252, 22.74], [1.999, 8.663, 22.75], [1.989, 10.069, 20.743], [7.991, 5.836, 24.732], [7.993, 7.258, 26.722], [1.999, 8.672, 26.778], [2.001, 10.077, 24.757], [7.985, 5.88, 28.732], [7.948, 7.075, 30.854], [1.934, 8.525, 30.77], [1.979, 10.076, 28.816], [4.005, 0.131, 16.801], [4.002, 1.626, 18.738], [5.992, 3.026, 18.732], [5.951, 4.31, 16.65], [4.001, 0.165, 20.708], [3.998, 1.599, 22.698], [5.995, 3.016, 22.748], [6.008, 4.422, 20.742], [3.996, 0.192, 24.697], [3.988, 1.592, 26.695], [5.985, 3.008, 26.768], [5.987, 4.427, 24.757], [4.0, 0.173, 28.679], [4.012, 1.573, 30.654], [6.009, 2.975, 30.74], [5.999, 4.462, 28.765], [4.005, 5.786, 16.806], [4.003, 7.277, 18.74], [5.993, 8.675, 18.735], [5.955, 9.961, 16.659], [4.0, 5.818, 20.707], [4.0, 7.253, 22.694], [5.996, 8.665, 22.745], [6.01, 10.07, 20.742], [3.996, 5.846, 24.688], [3.991, 7.256, 26.676], [5.99, 8.659, 26.756], [5.99, 10.077, 24.749], [3.996, 5.854, 28.659], [4.018, 7.278, 30.616], [6.046, 8.592, 30.717], [6.008, 10.089, 28.759]]}, "run_times": ["r²SCAN+rVV10 relaxation of a strained layer in VASP, 2 runs (4 to 32 atoms): 65 to 2,646 s each on 16 vCPUs (AMD EPYC, Intel Xeon).", "r²SCAN and HSE06 levels of a strained layer in VASP, 2 runs (4 to 32 atoms): 246 to 1,697 s each on 16 vCPUs (AMD EPYC, Intel Xeon).", "r²SCAN levels of a strained layer, without and with spin–orbit coupling, in VASP, 2 runs (4 to 32 atoms): 62 to 738 s each on 16 vCPUs (AMD EPYC, Intel Xeon).", "r²SCAN relaxation of the superlattice in VASP, 2 runs (128 atoms): 1,505 to 4,936 s each on 60 vCPUs (AMD EPYC)."]}